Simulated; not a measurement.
{"material": "IrGa on In₂AsP(001)", "family": "metallic compounds on III–V and II–VI semiconductors", "design": {"semiconductor": "In2AsP", "face": "(001)", "contact": "IrGa"}, "name": "IrGa on In₂AsP(001)", "semiconductor": "In2AsP", "semiconductor_face": "(001)", "contact": "IrGa", "contact_structure": "relaxed from COD 1523837", "contact_space_group": "Pm-3m", "spin": "none, so any magnetic order is left out", "terminating_element": null, "segregated_element": null, "method": "Periodic cells of alternating semiconductor and contact, each with two interfaces and its own orientation of the contact, which takes the strain. The learned potential PET-MAD chose each cell's endings and arrangement. Our DFT code then relaxed all but the semiconductor's middle in r²SCAN (PAW, 480 eV). A barrier joins r²SCAN's Fermi level to the bulk's HSE06 band edges through the electrostatic potential in that middle, with spin–orbit coupling in the valence edge. It and the interface energy are means of the cell's two interfaces. The interface energy is against the bulk semiconductor and the strained contact, whose strain energy is the learned potential's, at the chemical potentials given, which are in the middle of any range that is left free, and against the pure element for any added atoms. That with no reservoir has each cell at the potentials that favour it least, of those that the two crystals allow with the difference between the two mixed elements held as given. A relaxation has settled once its forces are under 0.12 eV/Å and the next step promises under 0.03 eV, or once they are under 0.35 eV/Å and two steps have gained under 0.03 eV.", "check_against_measurements": {"summary": "This method failed its comparison with measurements on such contacts. Against 47 published barriers of cleanly laid contacts on III–V crystals, nearly all pure metals and two on an antimony-covered face, it was 0.30 eV off (root mean square), and 0.19 eV too low on average. The difference between two contacts on one crystal was 0.22 eV off, which is worse than the 0.17 eV of predicting none, though the difference between two semiconductors under one metal did beat that. These compounds, the ordered alloys and interface energies are unchecked. So these values are this method's, and aren't known to be a real contact's.", "properties": {}}, "notes": ["arsenic's chemical potential is against its layers as r²SCAN relaxed them, which lie much further apart than in grey arsenic", "every interface is clean and at 0 K; the search lets the outer 3 to 4 Å of each crystal mix, which for a reactive metal can take up most or all of the contact, as that may be only 11 Å thick", "the search is short and can miss the lowest arrangement, and the barriers have no image lowering or band bending", "the k-mesh is shifted to leave out the zone's centre, so states at a band's very edge aren't sampled; a negative barrier means that the Fermi level lies in the band, and its size is rough", "VASP supplied the band edges' small steps from the k-mesh to the true extrema, and the spin–orbit shift", "the two mixed elements' chemical potentials differ as the energies of formation of InAs and InP do, or as nearly as the contact allows", "In₂AsP is an ordered crystal, which stands for the alloy with equal parts"], "caution": "Some of these results are doubtful; see the notes after them.", "electron_barrier_eV": -0.23, "hole_barrier_eV": 0.99, "hse06_band_gap_eV": 0.75, "interface_energy_J_per_m2": 0.85, "interface_energy_with_no_reservoir_J_per_m2": 1.34, "values_are": "means over the cells", "cells_without_a_result": 0, "barrier_standard_error_eV": 0.1, "barrier_standard_error_is": "from these cells' scatter", "chemical_potentials_against_the_elements_eV": {"In": -0.37, "As": -0.39, "P": -0.37, "Ir": -0.43, "Ga": -0.43}, "cells": [{"contact_face": "(100)", "contact_strains_percent": [-0.7, -0.8], "area_angstrom2": 90.2, "formula": "As26Ga49In45Ir41P23", "electron_barrier_eV": -0.13, "hole_barrier_eV": 0.88, "interface_energy_J_per_m2": 0.78, "rough_electron_barriers_at_the_semiconductors_upper_and_lower_faces_from_the_field_in_its_middle_eV": [-0.31, 0.04], "k_mesh": [4, 4, 1], "largest_force_eV_per_angstrom": 0.087, "relaxation_settled": true, "thickest_mixed_layer_angstrom": 1.5, "contact_atoms": 90, "contact_atoms_over_3.6_angstrom_from_the_semiconductors": 65, "structure_from_the_learned_potential": {"lattice_angstrom": [[-8.495, 4.248, 0.0], [-4.247, -8.496, 0.0], [4.004, 2.06, 43.217]], "species": ["Ga", "Ga", "Ga", "Ga", "Ga", "Ga", "Ga", "Ga", "Ga", "Ga", "Ir", "Ir", "Ir", "Ir", "Ir", "Ir", "Ir", "Ir", "Ir", "Ir", "P", "Ga", "Ga", "Ga", "Ga", "Ga", "Ga", "Ga", "Ga", "Ga", "Ir", "P", "P", "In", "In", "In", "In", "In", "As", "As", "As", "As", "As", "In", "In", "In", "In", "In", "P", "P", "P", "P", "P", "In", "In", "In", "In", "In", "As", "As", "As", "As", "As", "In", "In", "In", "In", "In", "P", "P", "P", "P", "P", "In", "In", "In", "In", "In", "As", "As", "As", "As", "As", "In", "In", "In", "In", "In", "P", "P", "P", "P", "P", "In", "In", "In", "In", "In", "As", "As", "As", "As", "As", "In", "In", "In", "In", "In", "P", "P", "P", "P", "P", "In", "In", "In", "In", "In", "As", "As", "As", "As", "As", "As", "Ga", "Ga", "Ga", "Ga", "Ga", "Ga", "Ga", "Ga", "Ga", "Ga", "Ir", "Ir", "Ir", "Ir", "Ir", "Ir", "Ir", "Ir", "Ir", "Ir", "Ga", "Ga", "Ga", "Ga", "Ga", "Ga", "Ga", "Ga", "Ga", "Ga", "Ir", "Ir", "Ir", "Ir", "Ir", "Ir", "Ir", "Ir", "Ir", "Ir", "Ga", "Ga", "Ga", "Ga", "Ga", "Ga", "Ga", "Ga", "Ga", "Ga", "Ir", "Ir", "Ir", "Ir", "Ir", "Ir", "Ir", "Ir", "Ir", "Ir"], "cartesian_positions_angstrom": [[-6.06, -4.646, -18.309], [-2.254, 0.808, -18.183], [-2.622, -2.165, -18.134], [-3.007, -5.105, -18.123], [-5.683, -1.696, -18.085], [-9.048, -4.23, -18.096], [-5.248, 1.299, -18.067], [-11.932, -3.907, -18.077], [-8.121, 1.64, -18.0], [-8.536, -1.264, -17.992], [-4.822, -6.378, -16.765], [-3.927, -0.427, -16.635], [-7.688, -5.8, -16.692], [-4.42, -3.448, -16.653], [-0.939, -0.954, -16.521], [-10.244, -2.552, -16.523], [-9.895, 0.382, -16.368], [-6.868, 0.02, -16.294], [-6.456, 2.98, -16.2], [-7.277, -2.962, -16.211], [-5.967, -4.736, -15.396], [-2.276, 0.68, -15.125], [-12.092, -3.754, -15.019], [-2.705, -2.195, -15.026], [-4.967, 1.354, -14.994], [-3.068, -5.188, -14.992], [-5.531, -1.666, -14.932], [-9.072, -4.143, -14.805], [-8.578, -1.265, -14.74], [-8.167, 1.691, -14.684], [-5.041, -6.256, -13.892], [-7.65, -6.677, -13.184], [-4.114, -2.122, -13.144], [-8.51, 0.104, -12.352], [-8.48, -4.256, -12.196], [-4.35, -4.447, -12.03], [-4.252, -7.909, -11.96], [-4.081, -0.073, -11.652], [-10.578, -0.037, -10.63], [-10.593, -4.254, -10.59], [-6.461, 0.033, -10.592], [-6.456, -4.184, -10.484], [-1.916, -0.059, -10.27], [-6.394, 2.128, -8.978], [-10.587, -2.124, -8.987], [-6.384, -6.319, -8.916], [-6.393, -2.058, -8.956], [-2.105, -2.268, -8.917], [-8.495, -6.372, -7.501], [-8.495, -2.124, -7.501], [-4.247, -6.372, -7.501], [-4.247, -2.124, -7.501], [-8.495, 2.124, -7.501], [-8.495, -4.248, -6.048], [-8.495, 0.0, -6.048], [-4.247, -4.248, -6.048], [-4.247, 0.0, -6.048], [0.0, 0.0, -6.048], [-10.618, -4.248, -4.501], [-10.618, 0.0, -4.501], [-6.371, -4.248, -4.501], [-6.371, 0.0, -4.501], [-2.124, 0.0, -4.501], [-6.371, 2.124, -2.952], [-10.618, -2.124, -2.952], [-6.371, -6.372, -2.952], [-6.371, -2.124, -2.952], [-2.124, -2.124, -2.952], [-8.495, -6.372, -1.5], [-8.495, -2.124, -1.5], [-4.247, -6.372, -1.5], [-4.247, -2.124, -1.5], [-8.495, 2.124, -1.5], [-8.495, -4.248, -0.047], [-8.495, 0.0, -0.047], [-4.247, -4.248, -0.047], [-4.247, 0.0, -0.047], [0.0, 0.0, -0.047], [-10.618, -4.248, 1.5], [-10.618, 0.0, 1.5], [-6.371, -4.248, 1.5], [-6.371, 0.0, 1.5], [-2.124, 0.0, 1.5], [-6.371, 2.124, 3.048], [-10.618, -2.124, 3.048], [-6.371, -6.372, 3.048], [-6.371, -2.124, 3.048], [-2.124, -2.124, 3.048], [-8.495, -6.372, 4.501], [-8.495, -2.124, 4.501], [-4.247, -6.372, 4.501], [-4.247, -2.124, 4.501], [-8.495, 2.124, 4.501], [-8.495, -4.248, 5.954], [-8.495, 0.0, 5.954], [-4.247, -4.248, 5.954], [-4.247, 0.0, 5.954], [0.0, 0.0, 5.954], [-10.618, -4.248, 7.501], [-10.618, 0.0, 7.501], [-6.371, -4.248, 7.501], [-6.371, 0.0, 7.501], [-2.124, 0.0, 7.501], [-6.428, 2.123, 9.016], [-10.561, -2.115, 9.032], [-6.318, -6.372, 9.032], [-6.387, -2.119, 9.069], [-2.194, -2.128, 9.031], [-4.266, 2.053, 10.396], [-4.163, -6.397, 10.471], [-8.568, 2.061, 10.466], [-4.279, -2.128, 10.574], [-8.487, -2.113, 10.607], [-8.526, -4.368, 11.859], [-0.107, -0.063, 11.881], [-4.212, -4.311, 11.963], [-4.166, 0.009, 12.006], [-8.464, 0.042, 12.098], [-2.076, 0.869, 13.304], [-10.692, -4.863, 13.38], [-6.409, -4.452, 13.516], [-6.322, 1.147, 13.582], [-2.147, -4.185, 13.656], [-6.424, -2.007, 13.794], [-1.677, 0.315, 15.595], [-10.922, -1.323, 15.691], [-2.064, -2.704, 15.687], [-11.299, -4.369, 15.716], [-5.519, -5.103, 15.789], [-7.873, -1.802, 15.814], [-7.499, 1.125, 15.838], [-5.086, -2.17, 15.839], [-4.707, 0.816, 15.83], [-8.358, -4.764, 15.893], [-4.173, -6.881, 17.008], [-8.853, 2.892, 17.05], [-3.32, -0.923, 17.106], [-9.668, -3.018, 17.159], [-3.761, -3.901, 17.257], [-7.123, -6.482, 17.269], [-9.241, -0.092, 17.295], [-5.894, 2.496, 17.414], [-6.29, -0.484, 17.485], [-6.704, -3.478, 17.488], [-2.03, -2.622, 18.818], [-1.574, 0.32, 18.789], [-10.975, -1.36, 18.833], [-11.423, -4.278, 18.823], [-5.407, -5.23, 18.868], [-4.555, 0.77, 18.901], [-4.97, -2.204, 18.92], [-7.602, 1.226, 18.921], [-8.012, -1.775, 18.943], [-8.423, -4.753, 18.913], [-6.717, -3.495, 20.502], [-3.732, -3.911, 20.436], [-9.264, -0.078, 20.48], [-6.27, -0.499, 20.52], [-7.121, -6.472, 20.43], [-4.16, -6.884, 20.389], [-9.704, -3.046, 20.433], [-3.281, -0.928, 20.376], [-8.84, 2.909, 20.399], [-5.861, 2.485, 20.476], [-7.973, -1.794, 22.009], [-5.002, -2.194, 21.986], [-2.046, -2.613, 21.968], [-7.554, 1.206, 22.003], [-8.406, -4.763, 22.002], [-5.451, -5.201, 21.982], [-10.96, -1.37, 21.996], [-4.573, 0.786, 21.992], [-1.624, 0.35, 21.978], [-11.371, -4.317, 21.988], [-6.726, -3.495, 23.578], [-3.78, -3.904, 23.465], [-9.236, -0.105, 23.522], [-6.26, -0.503, 23.556], [-7.144, -6.444, 23.592], [-4.184, -6.881, 23.51], [-9.668, -3.079, 23.559], [-3.332, -0.88, 23.556], [-8.815, 2.918, 23.483], [-5.831, 2.465, 23.572]]}, "structure_relaxed_in_r2scan": {"lattice_angstrom": [[-8.495, 4.248, 0.0], [-4.247, -8.496, 0.0], [4.017, 2.052, 43.24]], "species": ["Ga", "Ga", "Ga", "Ga", "Ga", "Ga", "Ga", "Ga", "Ga", "Ga", "Ir", "Ir", "Ir", "Ir", "Ir", "Ir", "Ir", "Ir", "Ir", "Ir", "P", "Ga", "Ga", "Ga", "Ga", "Ga", "Ga", "Ga", "Ga", "Ga", "Ir", "P", "P", "In", "In", "In", "In", "In", "As", "As", "As", "As", "As", "In", "In", "In", "In", "In", "P", "P", "P", "P", "P", "In", "In", "In", "In", "In", "As", "As", "As", "As", "As", "In", "In", "In", "In", "In", "P", "P", "P", "P", "P", "In", "In", "In", "In", "In", "As", "As", "As", "As", "As", "In", "In", "In", "In", "In", "P", "P", "P", "P", "P", "In", "In", "In", "In", "In", "As", "As", "As", "As", "As", "In", "In", "In", "In", "In", "P", "P", "P", "P", "P", "In", "In", "In", "In", "In", "As", "As", "As", "As", "As", "As", "Ga", "Ga", "Ga", "Ga", "Ga", "Ga", "Ga", "Ga", "Ga", "Ga", "Ir", "Ir", "Ir", "Ir", "Ir", "Ir", "Ir", "Ir", "Ir", "Ir", "Ga", "Ga", "Ga", "Ga", "Ga", "Ga", "Ga", "Ga", "Ga", "Ga", "Ir", "Ir", "Ir", "Ir", "Ir", "Ir", "Ir", "Ir", "Ir", "Ir", "Ga", "Ga", "Ga", "Ga", "Ga", "Ga", "Ga", "Ga", "Ga", "Ga", "Ir", "Ir", "Ir", "Ir", "Ir", "Ir", "Ir", "Ir", "Ir", "Ir"], "cartesian_positions_angstrom": [[-6.067, -4.624, -18.314], [-2.25, 0.831, -18.208], [-2.631, -2.149, -18.141], [-3.021, -5.101, -18.14], [-5.72, -1.686, -18.073], [-9.04, -4.221, -18.1], [-5.291, 1.297, -18.043], [-11.923, -3.923, -18.065], [-8.095, 1.645, -17.963], [-8.493, -1.271, -17.966], [-4.809, -6.377, -16.773], [-3.937, -0.433, -16.689], [-7.69, -5.843, -16.761], [-4.427, -3.446, -16.687], [-0.962, -0.922, -16.533], [-10.261, -2.54, -16.563], [-9.901, 0.394, -16.424], [-6.88, 0.03, -16.178], [-6.491, 3.002, -16.155], [-7.283, -2.966, -16.158], [-5.988, -4.748, -15.406], [-2.317, 0.712, -15.164], [-12.096, -3.761, -14.988], [-2.698, -2.173, -15.06], [-4.967, 1.382, -14.99], [-3.049, -5.175, -14.991], [-5.499, -1.664, -14.935], [-9.133, -4.079, -14.793], [-8.618, -1.252, -14.724], [-8.214, 1.714, -14.698], [-5.033, -6.257, -13.92], [-7.637, -6.726, -13.19], [-4.073, -2.132, -13.155], [-8.55, 0.155, -12.392], [-8.489, -4.35, -12.232], [-4.358, -4.447, -12.045], [-4.256, -7.924, -11.984], [-4.077, -0.096, -11.638], [-10.592, -0.046, -10.619], [-10.593, -4.269, -10.589], [-6.475, 0.03, -10.6], [-6.47, -4.185, -10.502], [-1.906, -0.066, -10.264], [-6.393, 2.118, -8.983], [-10.589, -2.134, -8.994], [-6.383, -6.315, -8.932], [-6.391, -2.065, -8.972], [-2.109, -2.283, -8.921], [-8.495, -6.372, -7.501], [-8.495, -2.124, -7.501], [-4.247, -6.372, -7.501], [-4.247, -2.124, -7.501], [-8.495, 2.124, -7.501], [-8.495, -4.248, -6.048], [-8.495, 0.0, -6.048], [-4.247, -4.248, -6.048], [-4.247, 0.0, -6.048], [0.0, 0.0, -6.048], [-10.618, -4.248, -4.501], [-10.618, 0.0, -4.501], [-6.371, -4.248, -4.501], [-6.371, 0.0, -4.501], [-2.124, 0.0, -4.501], [-6.371, 2.124, -2.952], [-10.618, -2.124, -2.952], [-6.371, -6.372, -2.952], [-6.371, -2.124, -2.952], [-2.124, -2.124, -2.952], [-8.495, -6.372, -1.5], [-8.495, -2.124, -1.5], [-4.247, -6.372, -1.5], [-4.247, -2.124, -1.5], [-8.495, 2.124, -1.5], [-8.495, -4.248, -0.047], [-8.495, 0.0, -0.047], [-4.247, -4.248, -0.047], [-4.247, 0.0, -0.047], [0.0, 0.0, -0.047], [-10.618, -4.248, 1.5], [-10.618, 0.0, 1.5], [-6.371, -4.248, 1.5], [-6.371, 0.0, 1.5], [-2.124, 0.0, 1.5], [-6.371, 2.124, 3.048], [-10.618, -2.124, 3.048], [-6.371, -6.372, 3.048], [-6.371, -2.124, 3.048], [-2.124, -2.124, 3.048], [-8.495, -6.372, 4.501], [-8.495, -2.124, 4.501], [-4.247, -6.372, 4.501], [-4.247, -2.124, 4.501], [-8.495, 2.124, 4.501], [-8.495, -4.248, 5.954], [-8.495, 0.0, 5.954], [-4.247, -4.248, 5.954], [-4.247, 0.0, 5.954], [0.0, 0.0, 5.954], [-10.618, -4.248, 7.501], [-10.618, 0.0, 7.501], [-6.371, -4.248, 7.501], [-6.371, 0.0, 7.501], [-2.124, 0.0, 7.501], [-6.423, 2.121, 9.028], [-10.567, -2.117, 9.047], [-6.331, -6.373, 9.044], [-6.394, -2.121, 9.08], [-2.213, -2.124, 9.034], [-4.269, 2.046, 10.418], [-4.177, -6.394, 10.48], [-8.584, 2.077, 10.44], [-4.289, -2.115, 10.572], [-8.492, -2.104, 10.613], [-8.53, -4.365, 11.876], [-0.124, -0.069, 11.887], [-4.229, -4.293, 11.956], [-4.23, 0.013, 12.063], [-8.486, 0.07, 12.074], [-2.096, 0.823, 13.333], [-10.713, -4.862, 13.374], [-6.399, -4.45, 13.511], [-6.394, 1.163, 13.553], [-2.157, -4.152, 13.655], [-6.395, -1.999, 13.82], [-1.671, 0.317, 15.63], [-10.906, -1.314, 15.688], [-2.053, -2.684, 15.696], [-11.282, -4.386, 15.721], [-5.516, -5.096, 15.803], [-7.855, -1.821, 15.837], [-7.472, 1.119, 15.846], [-5.066, -2.17, 15.862], [-4.671, 0.837, 15.886], [-8.349, -4.778, 15.834], [-4.153, -6.878, 16.973], [-8.84, 2.878, 17.059], [-3.308, -0.932, 17.156], [-9.663, -3.029, 17.16], [-3.724, -3.904, 17.262], [-7.105, -6.474, 17.32], [-9.234, -0.094, 17.276], [-5.892, 2.492, 17.444], [-6.288, -0.494, 17.507], [-6.679, -3.479, 17.495], [-2.008, -2.617, 18.807], [-1.552, 0.323, 18.786], [-10.958, -1.38, 18.816], [-11.405, -4.258, 18.825], [-5.384, -5.23, 18.866], [-4.552, 0.775, 18.921], [-4.966, -2.208, 18.923], [-7.588, 1.229, 18.921], [-8.017, -1.783, 18.935], [-8.423, -4.736, 18.919], [-6.718, -3.486, 20.494], [-3.717, -3.913, 20.404], [-9.253, -0.073, 20.446], [-6.26, -0.495, 20.525], [-7.11, -6.46, 20.421], [-4.153, -6.877, 20.41], [-9.692, -3.037, 20.47], [-3.265, -0.93, 20.37], [-8.812, 2.912, 20.4], [-5.843, 2.494, 20.506], [-7.963, -1.793, 22.027], [-4.995, -2.196, 21.982], [-2.028, -2.61, 21.952], [-7.538, 1.211, 22.017], [-8.39, -4.762, 22.034], [-5.442, -5.192, 21.991], [-10.954, -1.363, 21.997], [-4.559, 0.798, 22.01], [-1.614, 0.362, 21.981], [-11.356, -4.31, 22.015], [-6.703, -3.508, 23.585], [-3.753, -3.877, 23.454], [-9.23, -0.09, 23.51], [-6.249, -0.511, 23.579], [-7.131, -6.448, 23.609], [-4.169, -6.862, 23.529], [-9.65, -3.063, 23.603], [-3.308, -0.882, 23.515], [-8.807, 2.917, 23.493], [-5.815, 2.47, 23.629]]}}, {"contact_face": "(100)", "contact_strains_percent": [-0.7, -0.8], "area_angstrom2": 36.1, "formula": "As10Ga20In18Ir16P10", "electron_barrier_eV": -0.34, "hole_barrier_eV": 1.09, "interface_energy_J_per_m2": 0.92, "k_mesh": [4, 4, 1], "largest_force_eV_per_angstrom": 0.091, "relaxation_settled": true, "thickest_mixed_layer_angstrom": 0.0, "contact_atoms": 36, "contact_atoms_over_3.6_angstrom_from_the_semiconductors": 28, "structure_from_the_learned_potential": {"lattice_angstrom": [[4.247, 4.248, 0.0], [-4.247, 4.248, 0.0], [0.025, 4.221, 43.481]], "species": ["Ga", "Ga", "Ga", "Ga", "Ir", "Ir", "Ir", "Ir", "Ga", "Ga", "Ga", "Ga", "P", "P", "In", "In", "As", "As", "In", "In", "P", "P", "In", "In", "As", "As", "In", "In", "P", "P", "In", "In", "As", "As", "In", "In", "P", "P", "In", "In", "As", "As", "In", "In", "P", "P", "In", "In", "As", "As", "Ga", "Ga", "Ga", "Ga", "Ir", "Ir", "Ir", "Ir", "Ga", "Ga", "Ga", "Ga", "Ir", "Ir", "Ir", "Ir", "Ga", "Ga", "Ga", "Ga", "Ir", "Ir", "Ir", "Ir"], "cartesian_positions_angstrom": [[1.038, 1.111, -18.581], [1.038, 5.359, -18.581], [-1.059, 3.167, -18.581], [-1.059, 7.415, -18.581], [3.157, 5.281, -16.985], [-3.18, 3.249, -16.98], [1.068, 3.25, -16.979], [-1.09, 5.28, -16.984], [1.051, 1.157, -15.472], [-1.072, 7.359, -15.469], [-1.073, 3.112, -15.469], [1.051, 5.405, -15.472], [-0.008, 6.376, -13.549], [-0.009, 2.128, -13.549], [0.003, 4.253, -12.045], [4.25, 4.253, -12.044], [2.127, 4.254, -10.504], [-2.121, 4.254, -10.505], [2.123, 2.13, -8.943], [2.123, 6.378, -8.943], [0.0, 6.372, -7.501], [0.0, 2.124, -7.501], [0.0, 0.0, -6.048], [0.0, 4.248, -6.048], [2.124, 4.248, -4.501], [-2.124, 4.248, -4.501], [2.124, 2.124, -2.952], [2.124, 6.372, -2.952], [0.0, 6.372, -1.5], [0.0, 2.124, -1.5], [0.0, 0.0, -0.047], [0.0, 4.248, -0.047], [2.124, 4.248, 1.5], [-2.124, 4.248, 1.5], [2.124, 2.124, 3.048], [2.124, 6.372, 3.048], [0.0, 6.372, 4.501], [0.0, 2.124, 4.501], [0.0, 0.0, 5.954], [0.0, 4.248, 5.954], [2.124, 4.248, 7.501], [-2.124, 4.248, 7.501], [2.12, 2.124, 9.037], [2.121, 6.372, 9.038], [-0.003, 6.366, 10.498], [-0.002, 2.119, 10.499], [4.235, 4.243, 11.945], [-0.012, 4.243, 11.945], [2.117, 4.21, 13.55], [-2.13, 4.21, 13.55], [-3.107, 5.306, 15.563], [1.14, 5.305, 15.563], [3.123, 3.165, 15.574], [-1.124, 3.166, 15.574], [-1.015, 1.063, 17.075], [-1.015, 5.311, 17.075], [1.031, 7.412, 17.082], [1.031, 3.164, 17.082], [1.102, 5.288, 18.679], [-3.145, 5.288, 18.679], [-1.08, 3.183, 18.681], [-1.08, 7.431, 18.681], [-1.042, 1.052, 20.246], [-3.18, 3.172, 20.248], [1.067, 3.172, 20.249], [-1.042, 5.3, 20.246], [-1.05, 3.17, 21.79], [-3.169, 5.302, 21.789], [1.078, 5.302, 21.789], [-1.05, 7.418, 21.79], [-1.05, 1.042, 23.33], [-3.168, 3.184, 23.332], [1.08, 3.184, 23.332], [-1.05, 5.29, 23.33]]}, "structure_relaxed_in_r2scan": {"lattice_angstrom": [[4.247, 4.248, 0.0], [-4.247, 4.248, 0.0], [0.021, 4.225, 43.297]], "species": ["Ga", "Ga", "Ga", "Ga", "Ir", "Ir", "Ir", "Ir", "Ga", "Ga", "Ga", "Ga", "P", "P", "In", "In", "As", "As", "In", "In", "P", "P", "In", "In", "As", "As", "In", "In", "P", "P", "In", "In", "As", "As", "In", "In", "P", "P", "In", "In", "As", "As", "In", "In", "P", "P", "In", "In", "As", "As", "Ga", "Ga", "Ga", "Ga", "Ir", "Ir", "Ir", "Ir", "Ga", "Ga", "Ga", "Ga", "Ir", "Ir", "Ir", "Ir", "Ga", "Ga", "Ga", "Ga", "Ir", "Ir", "Ir", "Ir"], "cartesian_positions_angstrom": [[1.045, 1.091, -18.553], [1.045, 5.339, -18.553], [-1.064, 3.178, -18.553], [-1.064, 7.426, -18.553], [3.162, 5.285, -16.992], [-3.179, 3.233, -16.989], [1.068, 3.233, -16.989], [-1.086, 5.285, -16.992], [1.054, 1.135, -15.505], [-1.072, 7.381, -15.506], [-1.072, 3.133, -15.506], [1.054, 5.383, -15.505], [-0.009, 6.379, -13.564], [-0.01, 2.131, -13.564], [-0.001, 4.254, -12.054], [4.246, 4.254, -12.054], [2.123, 4.253, -10.503], [-2.125, 4.252, -10.503], [2.124, 2.128, -8.952], [2.124, 6.376, -8.952], [0.0, 6.372, -7.501], [0.0, 2.124, -7.501], [0.0, 0.0, -6.048], [0.0, 4.248, -6.048], [2.124, 4.248, -4.501], [-2.124, 4.248, -4.501], [2.124, 2.124, -2.952], [2.124, 6.372, -2.952], [0.0, 6.372, -1.5], [0.0, 2.124, -1.5], [0.0, 0.0, -0.047], [0.0, 4.248, -0.047], [2.124, 4.248, 1.5], [-2.124, 4.248, 1.5], [2.124, 2.124, 3.048], [2.124, 6.372, 3.048], [0.0, 6.372, 4.501], [0.0, 2.124, 4.501], [0.0, 0.0, 5.954], [0.0, 4.248, 5.954], [2.124, 4.248, 7.501], [-2.124, 4.248, 7.501], [2.123, 2.124, 9.054], [2.123, 6.372, 9.054], [-0.001, 6.371, 10.514], [-0.001, 2.123, 10.514], [4.243, 4.246, 11.977], [-0.004, 4.246, 11.977], [2.121, 4.231, 13.6], [-2.126, 4.231, 13.6], [-3.132, 5.307, 15.638], [1.115, 5.307, 15.638], [3.144, 3.162, 15.64], [-1.103, 3.162, 15.64], [-1.027, 1.058, 17.124], [-1.027, 5.306, 17.124], [1.04, 7.408, 17.13], [1.04, 3.16, 17.13], [1.084, 5.291, 18.692], [-3.163, 5.291, 18.692], [-1.068, 3.177, 18.692], [-1.068, 7.425, 18.692], [-1.054, 1.048, 20.207], [-3.174, 3.174, 20.21], [1.074, 3.174, 20.21], [-1.054, 5.296, 20.207], [-1.051, 3.172, 21.721], [-3.175, 5.298, 21.721], [1.072, 5.298, 21.721], [-1.051, 7.42, 21.721], [-1.05, 1.051, 23.232], [-3.175, 3.172, 23.234], [1.072, 3.172, 23.234], [-1.05, 5.299, 23.232]]}}], "notes_on_the_results": {"notes": ["in cells 1 and 2 the two interfaces together are rich in the semiconductor's anions, as the search could choose among a face's endings and add atoms; a real contact with fewer to draw on could have another barrier", "at electron barriers under 0.10 eV the Fermi level is inside r²SCAN's own conduction band, whose electrons may hold the barrier up", "the search could add or remove atoms at the chemical potentials given, as if from a reservoir, and the interface energy includes what that gained; had the two crystals been their only source, with pure elements left over or the alloy's proportions shifted, the same cells would give 1.34 J/m², or less if those elements reacted in turn", "along (001) this ordered alloy is a stack of pure planes, and the search tried only three of each face's four endings, so which parent compound's layer meets the contact, and a surplus of up to a plane, may come from that limit or from only a slight preference"]}, "run_times": ["structure search with the learned potential PET-MAD, 2 runs (74 to 184 atoms): 381 to 866 s each on 16 vCPUs (AMD EPYC).", "r²SCAN relaxation in our DFT code (184 atoms): 208 s on 60 vCPUs (AMD EPYC).", "r²SCAN single point in our DFT code (184 atoms): 940 s on 60 vCPUs (AMD EPYC).", "r²SCAN relaxation in our DFT code (74 atoms): 46 s on 16 vCPUs (AMD EPYC).", "r²SCAN single point in our DFT code (74 atoms): 136 s on 16 vCPUs (Intel Xeon)."]}